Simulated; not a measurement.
{"formula": "BaGe2", "space_group": "Pnma", "property": "self-trapping of a carrier as a small polaron", "of": {"carrier": "electron"}, "method": {"name": "r²SCAN supercell at one k-point, searched from several distortions in PBEsol, with the carrier's self-interaction avoided by taking its energy from an orbital of the distorted, neutral cell and its forces from a run with a twentieth of it", "program": "VASP 6.6.1, with our DFT code for the permittivities", "known_error": "In 34 cases in oxides and halides, of which only three were free holes, it agreed with measurement on whether a carrier traps itself."}, "notes": ["A starting distortion around a single atom was calculated for Ba, and for no other element.", "Only a few of the crystal's bonds and sites were distorted, so a trap elsewhere isn't ruled out."], "structure": {"cell": {"a": 9.181, "b": 6.844, "c": 11.704}, "sites": [["Ba", "4c", 0.0137, 0.25, 0.1918], ["Ba", "4c", 0.3457, 0.25, 0.9057], ["Ge", "4c", 0.1955, 0.25, 0.4608], ["Ge", "4c", 0.422, 0.25, 0.5908], ["Ge", "8d", 0.1933, 0.0647, 0.6482]], "relaxed_in": "r²SCAN", "starting_structure": "a calculated one from the Materials Project"}, "values": {"trapping_energy_eV": 0.0}, "ground_state": {"method": "r²SCAN", "program": "our DFT code", "energy_above_hull_meV_per_atom": 0, "magnetic_order": "none"}, "notes_on_the_results": {"notes": ["The supercell has 48 atoms, and its images lie 11.5 Å apart. In that cell, at one mean-value k-point, away from Γ, VASP relaxed four starting distortions with PBEsol, in which none bound the electron, and then the likeliest of them with r²SCAN. In r²SCAN, at that k-point, the undistorted cell's lowest empty orbital is 55% on Ge and 45% on Ba, counting only what lies within spheres about the atoms, which would miss much of it if it is s-like.", "No self-trapped electron was found. From the likeliest starting structure it spread too far to count as localised in both functionals, even when the forces that it exerts on the atoms were artificially increased. So the trapping energy is given as 0. A large polaron, wider than the cell, isn't ruled out.", "The remaining notes are on the crystal's structure and ground state.", "At its size, the gap in r²SCAN is typically 20 to 40% too narrow, by our tests, and can be under half the real one."]}, "run_times": {"this_property": ["Our DFT code, r²SCAN single point (24 atoms, 18 k-points): 90 s on 4 vCPUs (AMD EPYC 7R43).", "Our DFT code, r²SCAN DFPT Γ-point phonons, permittivity and Born charges with their ground state (24 atoms, 36 k-points, further k-points of its own for the field's response): 10 min on 16 vCPUs (AMD EPYC)."]}}